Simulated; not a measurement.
{"formula": "Sr2Ca2Bi2Se", "space_group": "I4/mmm", "property": "Seebeck coefficient against doping and temperature", "of": {"carriers": "electrons"}, "method": {"name": "Boltzmann equation at a constant relaxation time, on r²SCAN's bands with spin–orbit coupling and without rVV10", "program": "The DFT code and BoltzTraP2 26.3.1", "known_error": "In our tests on 18 doped crystals with gaps under 1 eV in r²SCAN, it missed 76 measured coefficients by 24 μV/K in the median, and nine in ten by under 100. Our checks add no k-points between the lines that a note describes, so a value can occasionally be off by several times what they show, above all where many bands cross near an edge, as in a supercell."}, "notes": ["Each mass is that of one parabolic band with as many electrons and the same conductivity or Seebeck coefficient. Those are of the electrons alone, and count the undoped crystal's own among them.", "The values without an axis are for grains of all orientations side by side.", "While one sign of carrier conducts, the coefficient depends on how the relaxation time changes with energy, and not on its length. The second set of values has scattering in proportion to the density of states, which in doped crystals missed measurements by more, nearly always falling short, and sometimes had the wrong sign.", "Doping only moves the Fermi level in the static crystal's bands, which is crude at 10²¹ per cm³. Phonon drag and polarons are left out, and whether the crystal can be so doped or so heated isn't calculated.", "The remaining notes are on the crystal's structure and ground state.", "The ground state's two gaps alone don't show whether spin–orbit coupling has inverted the bands.", "Without spin–orbit coupling, the gap in r²SCAN+rVV10 of a compound of Pb, Bi or Po can be far wider than the real one, as it is in PbTe and Bi₂Te₃.", "With spin–orbit coupling a gap in r²SCAN+rVV10 is usually too narrow, unless the bands are inverted, so it needn't be nearer the real one than the gap without."], "caution": "Some of these results are doubtful; see the notes after them.", "structure": {"cell": {"a": 5.328, "c": 17.425}, "sites": [["Sr", "4e", 0, 0, 0.1771], ["Ca", "4c", 0, 0.5, 0], ["Bi", "4e", 0, 0, 0.3696], ["Se", "2a", 0, 0, 0]], "relaxed_in": "r²SCAN+rVV10", "starting_structure": "a calculated one from the Alexandria database"}, "values": {"net_doping_per_cm3": [1e+18, 1e+19, 1e+20, 1e+21], "seebeck_coefficient_microvolt_per_K": {"300 K": [-334, -169, -58, -40], "600 K": [-460, -275, -130, -73], "900 K": [-254, -356, -199, -101]}, "seebeck_coefficient_with_scattering_by_density_of_states_microvolt_per_K": {"300 K": [null, null, -1, -25], "600 K": [-332, null, null, -23], "900 K": [null, -224, null, -16]}, "seebeck_coefficient_by_axis_microvolt_per_K": {"a": {"300 K": [-341, -172, -63, -40], "600 K": [-469, -282, -140, -73], "900 K": [-342, -368, -209, -100]}, "c": {"300 K": [null, null, null, -42], "600 K": [null, null, null, null], "900 K": [null, -289, -138, -121]}}, "conductivity_over_relaxation_time_1e18_per_ohm_m_s": {"300 K": [null, 1.2, 7.4, 36], "600 K": [0.092, 0.87, 6.3, 35], "900 K": [0.13, 0.65, 5.3, 33]}, "conductivity_over_relaxation_time_by_axis_1e18_per_ohm_m_s": {"a": {"300 K": [0.16, 1.4, 9.0, 51], "600 K": [0.11, 1.1, 8.0, 50], "900 K": [0.15, 0.81, 6.9, 46]}, "c": {"300 K": [null, null, 4.1, 5.7], "600 K": [null, null, 3.0, 6.1], "900 K": [0.093, 0.31, 2.1, 6.8]}}, "undoped_seebeck_coefficient_microvolt_per_K": {"300 K": null, "600 K": null, "900 K": -27}, "undoped_seebeck_coefficient_with_scattering_by_density_of_states_microvolt_per_K": {"300 K": null, "600 K": null, "900 K": null}, "undoped_seebeck_coefficient_by_axis_microvolt_per_K": {"a": {"300 K": -597, "600 K": -270, "900 K": -150}, "c": {"300 K": null, "600 K": null, "900 K": 239}}, "undoped_conductivity_over_relaxation_time_1e18_per_ohm_m_s": {"300 K": 9.9e-06, "600 K": 0.0086, "900 K": 0.11}, "undoped_conductivity_over_relaxation_time_by_axis_1e18_per_ohm_m_s": {"a": {"300 K": 8.7e-06, "600 K": 0.0082, "900 K": 0.11}, "c": {"300 K": null, "600 K": 0.0094, "900 K": 0.11}}, "undoped_carriers_of_each_sign_per_cm3": {"300 K": 40000000000000.0, "600 K": 5.1e+16, "900 K": 8.7e+17}, "fermi_level_above_the_conduction_band_bottom_eV": {"300 K": [-0.02, 0.05, 0.19, 0.42], "600 K": [-0.13, -0.01, 0.15, 0.41], "900 K": [-0.25, -0.1, 0.1, 0.39]}, "conductivity_mass_in_electron_masses": {"300 K": [null, 0.24, 0.38, 0.78], "600 K": [0.31, 0.32, 0.45, 0.8], "900 K": [0.43, 0.44, 0.53, 0.86]}, "seebeck_mass_in_electron_masses": {"300 K": [0.29, 0.34, 0.42, 1.4], "600 K": [0.4, 0.42, 0.54, 1.3], "900 K": [0.55, 0.56, 0.68, 1.2]}, "highest_power_factor_over_relaxation_time_1e10_W_per_m_K2_s": {"300 K": null, "600 K": 19, "900 K": 34}, "doping_at_that_power_factor_per_cm3": {"300 K": null, "600 K": 8e+20, "900 K": 9e+20}, "seebeck_coefficient_at_that_power_factor_microvolt_per_K": {"300 K": null, "600 K": -81, "900 K": -108}, "with_a_coefficient_of_at_least_100_microvolt_per_K": {"highest_power_factor_over_relaxation_time_1e10_W_per_m_K2_s": {"300 K": null, "600 K": 15}, "doping_at_that_power_factor_per_cm3": {"300 K": null, "600 K": 3e+20}, "seebeck_coefficient_at_that_power_factor_microvolt_per_K": {"300 K": null, "600 K": -100}}, "gap_of_these_bands_eV": 0.58}, "ground_state": {"method": "r²SCAN+rVV10", "program": "dft", "energy_above_hull_meV_per_atom": 77, "magnetic_order": "none"}, "notes_on_the_results": {"notes": ["The undoped crystal's own electrons and holes change the coefficient by 10 μV/K or more up to 10¹⁸ per cm³ at 900 K, and the second set's often at heavier doping and lower temperature too. Those values hang on the gap, and on giving electrons and holes the same relaxation time. r²SCAN usually makes a gap too narrow. HSE06 gives these bands a gap of 0.48 eV.", "The bands have a gap of 0.58 eV, against a gap of 0.99 eV without spin–orbit coupling.", "Within 0.3 eV of their bottom, the conduction bands have minima at Γ (one valley), at the zone-boundary point k = (0, 0, 1) (one valley, 0.03 eV higher), at Γ (one valley, 0.28 eV higher) and at a point near k = (0, 0, 0.25) (2 valleys, 0.30 eV higher). Here k is in the reciprocal axes of the conventional cell. Valleys with a barrier of under 15 meV between them count as one. Where two bands cross, the interpolation can make the crossing look like a valley.", "The sums count the calculated bands' states within 1.2 eV of the band edges, with BoltzTraP2's limit on the Fermi function's argument (fd._FD_XMAX) set to 60. For the second set, our script finds the mean squared velocity at each energy in bins of 0.005 meV, on up to eight randomly shifted k-meshes.", "BoltzTraP2 interpolated the bands from 189 k-points that symmetry leaves distinct, and misses further points near the edges by about 1 meV. The crystal's lattice planes lie up to 8.7 Å apart, so each k-point near a band edge was put on a line of 12 across the zone, at right angles to those planes. As a check, the sums were repeated with lines of half as many, and with a Fourier series that is smoother from one line to the next, each time with other random shifts. That changes the given tables of Seebeck coefficients and conductivities by 5% or less, with a coefficient's size taken as at least 86 μV/K and at most 500. Any that it changes by over 5%, or doesn't give, is null, as is an axis's coefficient wherever its conductivity is. So is any mass or power factor that rests on one, or itself changes by over 10%, or whose best doping isn't settled.", "The undoped values hang on the gap, and the coefficient above all on the assumption that electrons and holes have the same relaxation time. At 300 and 600 K they hold only for a perfect crystal, since a real one's defects can outnumber so few carriers.", "The highest power factor is sought among the dopings of 10¹⁷ to 10²¹ per cm³ that give the coefficient the carriers' own sign, and leave the Fermi level within 0.5 eV of the gap. At 600 K its coefficient is under 100 μV/K in size, so the carriers' own conduction of heat would leave a poor thermoelectric."]}, "run_times": {"this_property": ["r²SCAN single point, 2 runs (7 atoms): 10 s (147 k-points) and 11 s (36 k-points) on 4 vCPUs (Intel Xeon).", "r²SCAN single point with band energies, 2 runs (7 atoms, 100 k-points): 18 s (bands at 6 k-points) and 19 s (bands at 60 k-points) on 4 vCPUs (Intel Xeon).", "r²SCAN+SOC single point with band energies, 3 runs (7 atoms, 72 k-points): from 13 s (bands at 20 k-points) to 17 s (bands at 26 k-points) on 16 vCPUs (Intel Xeon), summing to 44 s.", "r²SCAN+SOC single point with band energies (7 atoms, 72 k-points, bands at 7 k-points): 21 s on 4 vCPUs (Intel Xeon).", "r²SCAN+SOC single point with band energies (7 atoms, 72 k-points, bands at 125 k-points): 2.4 min on 4 vCPUs (Intel Xeon).", "BoltzTraP2, band interpolation and Boltzmann transport, 3 runs (7 atoms, 9 bands): from 13 s to 20 s (both of those: 189 irreducible k-points) on 4 vCPUs (AMD EPYC), summing to 48 s.", "BoltzTraP2, band interpolation and search for valleys (7 atoms, 9 bands, 70 irreducible k-points): 4 s on 4 vCPUs (AMD EPYC).", "Together these used 30 vCPU-minutes."]}}